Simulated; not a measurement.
{"formula": "Sc4GeAsSe2", "space_group": "P2/m", "property": "orbital make-up of the electronic states", "method": {"name": "r²SCAN, with Löwdin's projections of the states", "program": "our DFT code", "known_error": "In our tests on 61 crystals, our DFT code and VASP agreed within 0.05 eV on a centre and 1 point on a share nine times in ten, but another choice of orbitals often changes a share by 10 to 60% of itself, and typically moves a centre by 0.1 eV, or by 0.3 for an early metal's d and 0.7 for a metal's p."}, "notes": ["Our DFT code projects the states on free atoms' orbitals, made orthogonal by Löwdin's method, and our own script averages over energy, so counts and shares are approximate.", "A shell's centre is the mean energy of the middle 80% of its filled states, over all its element's atoms, and its marks are the means around their 10% and 90% points. Its count includes its share of the bonds, so a formally empty shell has one too.", "Energies are from the Fermi level, and states are counted down to −17 eV. A shell may have gaps between its marks, so its centre is a mean and needn't be a level. Weight in a distant band can pull a mark far out, and the centre too.", "Densities of states are of both spins, and are converged to about 5%, except beside narrow peaks and in dips. Those at the Fermi level are averaged over about 0.1 eV, so beside a steep edge they take in its tail.", "The rest of the states lies in shells that aren't named, such as most elements' outer s, or in no orbital, as between the atoms. Most metals' empty p shells aren't projected on, so their neighbours' counts and shares take in part of that weight.", "The d shell of Sc is wide enough to take in part of the neighbours' states, so its weight in the filled states and at the Fermi level can be too high.", "These states are calculated without spin–orbit coupling, which would split Se 4p."], "values": {"filled_shells": {"Sc 3d": {"electrons_per_atom": 1.8, "centre_eV": -3.01, "lower_mark_eV": null, "upper_mark_eV": -0.7}, "Ge 4s": {"electrons_per_atom": 1.4, "centre_eV": -8.74, "lower_mark_eV": -9.1, "upper_mark_eV": -7.1}, "Ge 4p": {"electrons_per_atom": 3.4, "centre_eV": -2.17, "lower_mark_eV": -4.5, "upper_mark_eV": -1.3}, "As 4s": {"electrons_per_atom": 1.6, "centre_eV": -11.53, "lower_mark_eV": -11.8, "upper_mark_eV": -10.5}, "As 4p": {"electrons_per_atom": 4.1, "centre_eV": -3.34, "lower_mark_eV": -5.1, "upper_mark_eV": -2.1}, "Se 4p": {"electrons_per_atom": 4.8, "centre_eV": -4.69, "lower_mark_eV": -5.9, "upper_mark_eV": -3.2}}, "states_at_the_fermi_level_per_eV_per_atom": 0.25, "mean_states_per_eV_per_atom_in_ranges_from_the_fermi_level": {"−1.5 to 0 eV": 0.2, "−0.3 to 0 eV": 0.21, "0 to 0.3 eV": 0.36, "0 to 1.5 eV": 0.72}, "shares_at_the_fermi_level_percent": {"Sc 3d": 84, "Se 4p": 5, "Ge 4p": 4, "As 4p": 2, "the rest": 5}, "states_at_the_fermi_level_per_eV_per_atom_of_its_element": {"Sc 3d": 0.42, "Ge 4s": 0.001, "Ge 4p": 0.075, "As 4s": 0.002, "As 4p": 0.049, "Se 4p": 0.046}}, "structure": {"cell": {"a": 6.704, "b": 3.875, "c": 6.75, "beta": 109.31}, "sites": [["Sc", "2m", 0.2519, 0, 0.7647], ["Sc", "2n", 0.2428, 0.5, 0.2362], ["Ge", "1a", 0, 0, 0], ["As", "1e", 0.5, 0.5, 0], ["Se", "1f", 0, 0.5, 0.5], ["Se", "1g", 0.5, 0, 0.5]], "relaxed_in": "r²SCAN", "starting_structure": "a calculated one from the Alexandria database"}, "ground_state": {"method": "r²SCAN", "program": "our DFT code", "energy_above_hull_meV_per_atom": 0, "magnetic_order": "none"}, "notes_on_the_results": {"notes": ["Part of Sc 3d lies far down, among the s bands, which pull its lower mark down to −7.7 eV, so that isn't given as a value.", "Within 1.5 eV of the Fermi level the density of states, per eV and atom and averaged over about 0.1 eV, is highest (1.51) at the upper end of that range. Within 1.5 eV of the Fermi level it is lowest (0.089) at −0.70 eV."]}, "run_times": {"this_property": ["Our DFT code, r²SCAN single point with density of states (8 atoms, 324 k-points, 2,057-point k-mesh for the density of states): 42 s on 16 vCPUs (AMD EPYC)."]}}